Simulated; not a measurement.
{"series": "On HfF₄(100) with one added HfF₄ unit, one Hf atom takes one CH₃ after another", "what_changes": "their number", "about": "These values are gathered from the members' own records, and the series may have further members that aren't given here. A pair of members is compared in the methods that have both. The methods disagree on it if two put it in opposite orders, each by more than any stated margin, and it's otherwise too close to tell if one is within that margin. Signs are counted likewise. A percentage is null where the mean size is within the margin. Agreement between methods doesn't show that they're right.", "quantities": [{"quantity": "the energy to take up the last ligand from its acid, in eV", "methods_and_checks": ["A model of a step in thermal atomic layer etching. Materials and reagents are varied systematically, so this pair needn't be a known or workable etch. Each value is the energy of its equation's right side less the left, so a large positive one is a very unfavourable step. What isn't in square brackets is a gas. Each gas is the one written molecule, though some would condense or form dimers, as those of Al and Ga do strongly. Plane-wave PAW DFT, with no zero-point terms. Learned potentials proposed the structures, r²SCAN+rVV10 converged them, and any other method is a single point on those. RPBE has no dispersion term, so can put a state that dispersion binds, as it does a large adsorbed molecule, far too high. This sort missed our check against the temperatures at which chlorosilanes and TiCl₄ begin to etch fluoride powders, which tests only an order. Over 17 cases, the energy of an atom's whole removal from one flat face in r²SCAN+rVV10 put 28 of 38 like pairs (74%) in the measured order, where the mark was 75% and chance gives 50%. Those cases rest on seven slabs, and no other ligand or sort of surface was tested. With two or more ligands on the atom, one search alone can miss a far lower form. "], "members": [{"member": "1", "note": "[surface] + CH₄ → [Hf with 1 CH₃] + HF. It starts from a rebuilt surface, 0.09 eV below the prepared one in r²SCAN+rVV10, in which the Hf atom has 6 F as neighbours. HSE06-D3(BJ), rev-vdW-DF2 and above all RPBE put the prepared surface below the rebuilt one, which shifts their values wherever only one side is rebuilt.", "r²SCAN+rVV10": 2.47, "HSE06-D3(BJ)": 2.13, "rev-vdW-DF2": 2.2, "ωB97M-V": 2.4}, {"member": "2", "note": "[Hf with 1 CH₃] + CH₄ → [Hf with 2 CH₃] + HF. It starts from a rebuilt surface, 0.09 eV below the prepared one in r²SCAN+rVV10, in which the Hf atom has 6 F as neighbours. HSE06-D3(BJ), rev-vdW-DF2 and above all RPBE put the prepared surface below the rebuilt one, which shifts their values wherever only one side is rebuilt. With 2 CH₃, a form with a ligand on a neighbouring atom may lie lower.", "r²SCAN+rVV10": 2.46, "HSE06-D3(BJ)": 2.46, "rev-vdW-DF2": 2.53, "RPBE": 3.01, "ωB97M-V": 2.37}, {"member": "3", "note": "[Hf with 2 CH₃] + CH₄ → [Hf with 3 CH₃] + HF. It starts from a rebuilt surface, 0.09 eV below the prepared one in r²SCAN+rVV10, in which the Hf atom has 6 F as neighbours. HSE06-D3(BJ), rev-vdW-DF2 and above all RPBE put the prepared surface below the rebuilt one, which shifts their values wherever only one side is rebuilt. With 2 CH₃, a form with a ligand on a neighbouring atom may lie lower. With 3 CH₃, a form with a ligand on a neighbouring atom may lie lower.", "r²SCAN+rVV10": 2.73, "HSE06-D3(BJ)": 2.21, "rev-vdW-DF2": 2.26, "RPBE": 1.29, "ωB97M-V": 2.77}, {"member": "4", "note": "One of its states wasn't found as a sound minimum, though it may have one."}]}, {"quantity": "the energy for the atom to leave with its ligands, in eV", "methods_and_checks": ["A model of a step in thermal atomic layer etching. Materials and reagents are varied systematically, so this pair needn't be a known or workable etch. Each value is the energy of its equation's right side less the left, so a large positive one is a very unfavourable step. What isn't in square brackets is a gas. Each gas is the one written molecule, though some would condense or form dimers, as those of Al and Ga do strongly. Plane-wave PAW DFT, with no zero-point terms. Learned potentials proposed the structures, r²SCAN+rVV10 converged them, and any other method is a single point on those. RPBE has no dispersion term, so can put a state that dispersion binds, as it does a large adsorbed molecule, far too high. This sort missed our check against the temperatures at which chlorosilanes and TiCl₄ begin to etch fluoride powders, which tests only an order. Over 17 cases, the energy of an atom's whole removal from one flat face in r²SCAN+rVV10 put 28 of 38 like pairs (74%) in the measured order, where the mark was 75% and chance gives 50%. Those cases rest on seven slabs, and no other ligand or sort of surface was tested. With two or more ligands on the atom, one search alone can miss a far lower form. "], "members": [{"member": "1", "note": "[Hf with 1 CH₃] → [vacancy] + HfF₃(CH₃). It starts from a rebuilt surface, 0.09 eV below the prepared one in r²SCAN+rVV10, in which the Hf atom has 6 F as neighbours. HSE06-D3(BJ), rev-vdW-DF2 and above all RPBE put the prepared surface below the rebuilt one, which shifts their values wherever only one side is rebuilt.", "r²SCAN+rVV10": 2.02, "HSE06-D3(BJ)": 1.63, "rev-vdW-DF2": 1.27, "RPBE": -0.28, "ωB97M-V": 2.07}, {"member": "2", "note": "[Hf with 2 CH₃] → [vacancy] + HfF₂(CH₃)₂. It starts from a rebuilt surface, 0.09 eV below the prepared one in r²SCAN+rVV10, in which the Hf atom has 6 F as neighbours. HSE06-D3(BJ), rev-vdW-DF2 and above all RPBE put the prepared surface below the rebuilt one, which shifts their values wherever only one side is rebuilt. With 2 CH₃, a form with a ligand on a neighbouring atom may lie lower.", "r²SCAN+rVV10": 1.98, "HSE06-D3(BJ)": 1.46, "rev-vdW-DF2": 1.11, "RPBE": -0.94, "ωB97M-V": 2.05}, {"member": "3", "note": "[Hf with 3 CH₃] → [vacancy] + HfF(CH₃)₃. It starts from a rebuilt surface, 0.09 eV below the prepared one in r²SCAN+rVV10, in which the Hf atom has 6 F as neighbours. HSE06-D3(BJ), rev-vdW-DF2 and above all RPBE put the prepared surface below the rebuilt one, which shifts their values wherever only one side is rebuilt. With 3 CH₃, a form with a ligand on a neighbouring atom may lie lower.", "r²SCAN+rVV10": 1.79, "HSE06-D3(BJ)": 1.66, "rev-vdW-DF2": 1.33, "RPBE": 0.24, "ωB97M-V": 1.75}, {"member": "4", "note": "One of its states wasn't found as a sound minimum, though it may have one."}], "agreement": {"margin": 0.03, "all methods but RPBE": {"on_each_member's_sign": {"agree": 3, "disagree": 0}, "on_each_pair's_order": {"agree": 0, "disagree": 2, "too_close_to_tell": 1}}, "all methods": {"on_each_member's_sign": {"agree": 1, "disagree": 2}, "on_each_pair's_order": {"agree": 0, "disagree": 2, "too_close_to_tell": 1}}, "HSE06-D3(BJ) against r²SCAN+rVV10": {"on_each_member's_sign": {"agree": 3, "disagree": 0}, "on_each_pair's_order": {"agree": 1, "disagree": 1, "too_close_to_tell": 1}, "mean_difference": -0.347, "mean_absolute_difference_as_percent_of_the_mean_size": 18.0, "mean_absolute_difference_in_changes_between_members_as_percent_of_their_mean_size": 169.6}, "rev-vdW-DF2 against r²SCAN+rVV10": {"on_each_member's_sign": {"agree": 3, "disagree": 0}, "on_each_pair's_order": {"agree": 1, "disagree": 2}, "mean_difference": -0.693, "mean_absolute_difference_as_percent_of_the_mean_size": 35.9, "mean_absolute_difference_in_changes_between_members_as_percent_of_their_mean_size": 178.3}, "ωB97M-V against r²SCAN+rVV10": {"on_each_member's_sign": {"agree": 3, "disagree": 0}, "on_each_pair's_order": {"agree": 2, "disagree": 0, "too_close_to_tell": 1}, "mean_difference": 0.0267, "mean_absolute_difference_as_percent_of_the_mean_size": 2.8, "mean_absolute_difference_in_changes_between_members_as_percent_of_their_mean_size": 47.8}, "RPBE against r²SCAN+rVV10": {"on_each_member's_sign": {"agree": 1, "disagree": 2}, "on_each_pair's_order": {"agree": 1, "disagree": 2}, "mean_difference": -2.26, "mean_absolute_difference_as_percent_of_the_mean_size": 116.9, "mean_absolute_difference_in_changes_between_members_as_percent_of_their_mean_size": 595.7}}}, {"quantity": "the energy of the whole removal from this site, in eV", "methods_and_checks": ["A model of a step in thermal atomic layer etching. Materials and reagents are varied systematically, so this pair needn't be a known or workable etch. Each value is the energy of its equation's right side less the left, so a large positive one is a very unfavourable step. What isn't in square brackets is a gas. Each gas is the one written molecule, though some would condense or form dimers, as those of Al and Ga do strongly. Plane-wave PAW DFT, with no zero-point terms. Learned potentials proposed the structures, r²SCAN+rVV10 converged them, and any other method is a single point on those. RPBE has no dispersion term, so can put a state that dispersion binds, as it does a large adsorbed molecule, far too high. This sort missed our check against the temperatures at which chlorosilanes and TiCl₄ begin to etch fluoride powders, which tests only an order. Over 17 cases, the energy of an atom's whole removal from one flat face in r²SCAN+rVV10 put 28 of 38 like pairs (74%) in the measured order, where the mark was 75% and chance gives 50%. Those cases rest on seven slabs, and no other ligand or sort of surface was tested. With two or more ligands on the atom, one search alone can miss a far lower form. "], "members": [{"member": "1", "note": "[surface] + CH₄ → [vacancy] + HfF₃(CH₃) + HF. It starts from a rebuilt surface, 0.09 eV below the prepared one in r²SCAN+rVV10, in which the Hf atom has 6 F as neighbours. HSE06-D3(BJ), rev-vdW-DF2 and above all RPBE put the prepared surface below the rebuilt one, which shifts their values wherever only one side is rebuilt.", "r²SCAN+rVV10": 4.49, "HSE06-D3(BJ)": 3.76, "rev-vdW-DF2": 3.47, "ωB97M-V": 4.47}, {"member": "2", "note": "[surface] + 2 CH₄ → [vacancy] + HfF₂(CH₃)₂ + 2 HF. It starts from a rebuilt surface, 0.09 eV below the prepared one in r²SCAN+rVV10, in which the Hf atom has 6 F as neighbours. HSE06-D3(BJ), rev-vdW-DF2 and above all RPBE put the prepared surface below the rebuilt one, which shifts their values wherever only one side is rebuilt.", "r²SCAN+rVV10": 6.91, "HSE06-D3(BJ)": 6.05, "rev-vdW-DF2": 5.84, "ωB97M-V": 6.82}, {"member": "3", "note": "[surface] + 3 CH₄ → [vacancy] + HfF(CH₃)₃ + 3 HF. It starts from a rebuilt surface, 0.09 eV below the prepared one in r²SCAN+rVV10, in which the Hf atom has 6 F as neighbours. HSE06-D3(BJ), rev-vdW-DF2 and above all RPBE put the prepared surface below the rebuilt one, which shifts their values wherever only one side is rebuilt.", "r²SCAN+rVV10": 9.45, "HSE06-D3(BJ)": 8.46, "rev-vdW-DF2": 8.32, "ωB97M-V": 9.29}, {"member": "4", "note": "[surface] + 4 CH₄ → [vacancy] + Hf(CH₃)₄ + 4 HF. It starts from a rebuilt surface, 0.09 eV below the prepared one in r²SCAN+rVV10, in which the Hf atom has 6 F as neighbours. HSE06-D3(BJ), rev-vdW-DF2 and above all RPBE put the prepared surface below the rebuilt one, which shifts their values wherever only one side is rebuilt.", "r²SCAN+rVV10": 12.07, "HSE06-D3(BJ)": 10.95, "rev-vdW-DF2": 10.89, "RPBE": 8.77, "ωB97M-V": 11.85}]}, {"quantity": "the energy of the whole removal from the bulk crystal, in eV", "methods_and_checks": ["A model of a step in thermal atomic layer etching. Materials and reagents are varied systematically, so this pair needn't be a known or workable etch. Each value is the energy of its equation's right side less the left, so a large positive one is a very unfavourable step. What isn't in square brackets is a gas. Each gas is the one written molecule, though some would condense or form dimers, as those of Al and Ga do strongly. Plane-wave PAW DFT, with no zero-point terms. Learned potentials proposed the structures, r²SCAN+rVV10 converged them, and any other method is a single point on those. RPBE has no dispersion term, so can put a state that dispersion binds, as it does a large adsorbed molecule, far too high. This sort missed our check against the temperatures at which chlorosilanes and TiCl₄ begin to etch fluoride powders, which tests only an order. Over 17 cases, the energy of an atom's whole removal from one flat face in r²SCAN+rVV10 put 28 of 38 like pairs (74%) in the measured order, where the mark was 75% and chance gives 50%. Those cases rest on seven slabs, and no other ligand or sort of surface was tested. With two or more ligands on the atom, one search alone can miss a far lower form. "], "members": [{"member": "1", "note": "[Hf's share of the crystal] + CH₄ → HfF₃(CH₃) + HF.", "r²SCAN+rVV10": 5.0, "HSE06-D3(BJ)": 4.53, "rev-vdW-DF2": 4.18, "RPBE": 2.68, "ωB97M-V": 4.98}, {"member": "2", "note": "[Hf's share of the crystal] + 2 CH₄ → HfF₂(CH₃)₂ + 2 HF.", "r²SCAN+rVV10": 7.43, "HSE06-D3(BJ)": 6.83, "rev-vdW-DF2": 6.55, "RPBE": 5.03, "ωB97M-V": 7.33}, {"member": "3", "note": "[Hf's share of the crystal] + 3 CH₄ → HfF(CH₃)₃ + 3 HF.", "r²SCAN+rVV10": 9.96, "HSE06-D3(BJ)": 9.24, "rev-vdW-DF2": 9.03, "RPBE": 7.5, "ωB97M-V": 9.8}, {"member": "4", "note": "[Hf's share of the crystal] + 4 CH₄ → Hf(CH₃)₄ + 4 HF.", "r²SCAN+rVV10": 12.58, "HSE06-D3(BJ)": 11.73, "rev-vdW-DF2": 11.59, "RPBE": 10.04, "ωB97M-V": 12.35}], "agreement": {"margin": 0.03, "all methods but RPBE": {"on_each_member's_sign": {"agree": 4, "disagree": 0}, "on_each_pair's_order": {"agree": 6, "disagree": 0}}, "all methods": {"on_each_member's_sign": {"agree": 4, "disagree": 0}, "on_each_pair's_order": {"agree": 6, "disagree": 0}}, "HSE06-D3(BJ) against r²SCAN+rVV10": {"on_each_member's_sign": {"agree": 4, "disagree": 0}, "on_each_pair's_order": {"agree": 6, "disagree": 0}, "mean_difference": -0.66, "mean_absolute_difference_as_percent_of_the_mean_size": 7.5, "mean_absolute_difference_in_changes_between_members_as_percent_of_their_mean_size": 5.0}, "rev-vdW-DF2 against r²SCAN+rVV10": {"on_each_member's_sign": {"agree": 4, "disagree": 0}, "on_each_pair's_order": {"agree": 6, "disagree": 0}, "mean_difference": -0.905, "mean_absolute_difference_as_percent_of_the_mean_size": 10.4, "mean_absolute_difference_in_changes_between_members_as_percent_of_their_mean_size": 2.2}, "ωB97M-V against r²SCAN+rVV10": {"on_each_member's_sign": {"agree": 4, "disagree": 0}, "on_each_pair's_order": {"agree": 6, "disagree": 0}, "mean_difference": -0.127, "mean_absolute_difference_as_percent_of_the_mean_size": 1.5, "mean_absolute_difference_in_changes_between_members_as_percent_of_their_mean_size": 2.7}, "RPBE against r²SCAN+rVV10": {"on_each_member's_sign": {"agree": 4, "disagree": 0}, "on_each_pair's_order": {"agree": 6, "disagree": 0}, "mean_difference": -2.43, "mean_absolute_difference_as_percent_of_the_mean_size": 27.8, "mean_absolute_difference_in_changes_between_members_as_percent_of_their_mean_size": 2.8}}}, {"quantity": "the energy to take up the last ligand from another reagent, in eV", "methods_and_checks": ["A model of a step in thermal atomic layer etching. Materials and reagents are varied systematically, so this pair needn't be a known or workable etch. Each value is the energy of its equation's right side less the left, so a large positive one is a very unfavourable step. What isn't in square brackets is a gas. Each gas is the one written molecule, though some would condense or form dimers, as those of Al and Ga do strongly. Plane-wave PAW DFT, with no zero-point terms. Learned potentials proposed the structures, r²SCAN+rVV10 converged them, and any other method is a single point on those. RPBE has no dispersion term, so can put a state that dispersion binds, as it does a large adsorbed molecule, far too high. This sort missed our check against the temperatures at which chlorosilanes and TiCl₄ begin to etch fluoride powders, which tests only an order. Over 17 cases, the energy of an atom's whole removal from one flat face in r²SCAN+rVV10 put 28 of 38 like pairs (74%) in the measured order, where the mark was 75% and chance gives 50%. Those cases rest on seven slabs, and no other ligand or sort of surface was tested. With two or more ligands on the atom, one search alone can miss a far lower form. "], "members": [{"member": "1", "note": "[surface] + Al(CH₃)₃ → [Hf with 1 CH₃] + AlF(CH₃)₂. It starts from a rebuilt surface, 0.09 eV below the prepared one in r²SCAN+rVV10, in which the Hf atom has 6 F as neighbours. HSE06-D3(BJ), rev-vdW-DF2 and above all RPBE put the prepared surface below the rebuilt one, which shifts their values wherever only one side is rebuilt.", "r²SCAN+rVV10": 0.3, "HSE06-D3(BJ)": 0.09, "rev-vdW-DF2": 0.1, "ωB97M-V": 0.29}, {"member": "2", "note": "[Hf with 1 CH₃] + Al(CH₃)₃ → [Hf with 2 CH₃] + AlF(CH₃)₂. It starts from a rebuilt surface, 0.09 eV below the prepared one in r²SCAN+rVV10, in which the Hf atom has 6 F as neighbours. HSE06-D3(BJ), rev-vdW-DF2 and above all RPBE put the prepared surface below the rebuilt one, which shifts their values wherever only one side is rebuilt. With 2 CH₃, a form with a ligand on a neighbouring atom may lie lower.", "r²SCAN+rVV10": 0.29, "HSE06-D3(BJ)": 0.42, "rev-vdW-DF2": 0.43, "RPBE": 0.95, "ωB97M-V": 0.25}, {"member": "3", "note": "[Hf with 2 CH₃] + Al(CH₃)₃ → [Hf with 3 CH₃] + AlF(CH₃)₂. It starts from a rebuilt surface, 0.09 eV below the prepared one in r²SCAN+rVV10, in which the Hf atom has 6 F as neighbours. HSE06-D3(BJ), rev-vdW-DF2 and above all RPBE put the prepared surface below the rebuilt one, which shifts their values wherever only one side is rebuilt. With 2 CH₃, a form with a ligand on a neighbouring atom may lie lower. With 3 CH₃, a form with a ligand on a neighbouring atom may lie lower.", "r²SCAN+rVV10": 0.56, "HSE06-D3(BJ)": 0.17, "rev-vdW-DF2": 0.16, "RPBE": -0.77, "ωB97M-V": 0.65}, {"member": "4", "note": "One of its states wasn't found as a sound minimum, though it may have one."}]}, {"quantity": "the energy of the whole removal from this site by that reagent, in eV", "methods_and_checks": ["A model of a step in thermal atomic layer etching. Materials and reagents are varied systematically, so this pair needn't be a known or workable etch. Each value is the energy of its equation's right side less the left, so a large positive one is a very unfavourable step. What isn't in square brackets is a gas. Each gas is the one written molecule, though some would condense or form dimers, as those of Al and Ga do strongly. Plane-wave PAW DFT, with no zero-point terms. Learned potentials proposed the structures, r²SCAN+rVV10 converged them, and any other method is a single point on those. RPBE has no dispersion term, so can put a state that dispersion binds, as it does a large adsorbed molecule, far too high. This sort missed our check against the temperatures at which chlorosilanes and TiCl₄ begin to etch fluoride powders, which tests only an order. Over 17 cases, the energy of an atom's whole removal from one flat face in r²SCAN+rVV10 put 28 of 38 like pairs (74%) in the measured order, where the mark was 75% and chance gives 50%. Those cases rest on seven slabs, and no other ligand or sort of surface was tested. With two or more ligands on the atom, one search alone can miss a far lower form. "], "members": [{"member": "1", "note": "[surface] + Al(CH₃)₃ → [vacancy] + HfF₃(CH₃) + AlF(CH₃)₂. It starts from a rebuilt surface, 0.09 eV below the prepared one in r²SCAN+rVV10, in which the Hf atom has 6 F as neighbours. HSE06-D3(BJ), rev-vdW-DF2 and above all RPBE put the prepared surface below the rebuilt one, which shifts their values wherever only one side is rebuilt.", "r²SCAN+rVV10": 2.32, "HSE06-D3(BJ)": 1.72, "rev-vdW-DF2": 1.37, "ωB97M-V": 2.36}, {"member": "2", "note": "[surface] + 2 Al(CH₃)₃ → [vacancy] + HfF₂(CH₃)₂ + 2 AlF(CH₃)₂. It starts from a rebuilt surface, 0.09 eV below the prepared one in r²SCAN+rVV10, in which the Hf atom has 6 F as neighbours. HSE06-D3(BJ), rev-vdW-DF2 and above all RPBE put the prepared surface below the rebuilt one, which shifts their values wherever only one side is rebuilt.", "r²SCAN+rVV10": 2.57, "HSE06-D3(BJ)": 1.98, "rev-vdW-DF2": 1.63, "ωB97M-V": 2.59}, {"member": "3", "note": "[surface] + 3 Al(CH₃)₃ → [vacancy] + HfF(CH₃)₃ + 3 AlF(CH₃)₂. It starts from a rebuilt surface, 0.09 eV below the prepared one in r²SCAN+rVV10, in which the Hf atom has 6 F as neighbours. HSE06-D3(BJ), rev-vdW-DF2 and above all RPBE put the prepared surface below the rebuilt one, which shifts their values wherever only one side is rebuilt.", "r²SCAN+rVV10": 2.94, "HSE06-D3(BJ)": 2.34, "rev-vdW-DF2": 2.01, "RPBE": 0.05, "ωB97M-V": 2.95}, {"member": "4", "note": "[surface] + 4 Al(CH₃)₃ → [vacancy] + Hf(CH₃)₄ + 4 AlF(CH₃)₂. It starts from a rebuilt surface, 0.09 eV below the prepared one in r²SCAN+rVV10, in which the Hf atom has 6 F as neighbours. HSE06-D3(BJ), rev-vdW-DF2 and above all RPBE put the prepared surface below the rebuilt one, which shifts their values wherever only one side is rebuilt.", "r²SCAN+rVV10": 3.39, "HSE06-D3(BJ)": 2.8, "rev-vdW-DF2": 2.47, "ωB97M-V": 3.39}]}]}